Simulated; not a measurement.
{"material": "amorphous SiO₂/largely crystalline HfO₂ with an oxide layer of 75% Al and 25% Zr", "family": "dipole layers between amorphous silica and largely crystalline hafnia", "design": {"dopant": "Al", "codopant": "Zr", "share": 25}, "added_cations_1e14_per_cm2": {"Al": 5.44, "Zr": 1.81}, "method": "Learned potentials made this structure. NEP89 quenched the two films, and PET-MAD relaxed them, and then, with every mass set to 25 u, melted the middle of the stack at 5000 K, held it at 3200 K for 4.5 ps, cooled it to 1400 K in 9 ps and then to 100 K, and relaxed it. r²SCAN at 500 eV (PAW, Γ point, dipole correction) then relaxed it for up to 12 steps, towards 0.12 eV/Å. Atoms tagged 0 stayed where the potentials put them, and those tagged 2 moved as one body. The undoped stacks' and crystalline oxides' values were calculated beforehand in the DFT code, with the same PAW files. A threshold shift is the vacuum step of a blank, which is the same stack with a layer of HfO₂, less this stack's.", "check_against_measurements": "This method missed its check: for six elements, differences between mean shifts were 0.32 V off, where 0.25 was allowed and predicting no change gives 0.44. That supports a large change's direction, and not its size. The other quantities are unchecked. Measured with Al alone, in other stacks: +40 mV for each 10¹⁴/cm² (Suarez-Segovia et al., IEEE Electron Device Letters), and +0.12 V for 0.56 nm of its oxide (Zheng et al., IEEE Transactions on Electron Devices, 2022). No measured shift was compared for Zr.", "limits": "There is no silicon channel, gate metal or fixed charge, and the layer was put at the interface by hand. The potentials have no explicit long-range electrostatics. PET-MAD's energies favour large dipoles more than r²SCAN's do, so it probably exaggerates differences between layers. The slab's free faces can set its gap. The melt's height is fixed by an assumed volume for each oxide, which the added thickness mostly repeats.", "note": "This is one small glass. Its step scatters from glass to glass by 0.6 to 1.2 V, depending on the layer, so only the mean of many is a prediction. A state's shares are as the DFT code divides it among the atoms, and another division would give other shares.", "zero_of_the_shifts": "The blank only adds HfO₂ to HfO₂, which should shift nothing, yet its vacuum step lies 0.26 ± 0.05 V from that of the stack with no layer, for an unknown cause. So the zero of these shifts is unsure by about that much, and those from the blank were mostly more negative than the measured ones.", "threshold_shift_of_all_cells_V": {"mean": 0.137, "standard_error": 0.077, "cells": 126, "mean_from_the_stack_with_no_layer": 0.397}, "r2SCAN": {"vacuum_step_hafnia_less_silica_eV": -1.122, "slab_gap_eV": 4.011, "highest_filled_state_shares": {"Si": 0.0, "O": 0.94, "Hf": 0.03, "Zr": 0.0, "Al": 0.02}, "lowest_empty_state_shares": {"Si": 0.01, "O": 0.31, "Hf": 0.01, "Zr": 0.64, "Al": 0.02}, "threshold_shift_V": -0.145, "largest_force_left_eV_per_angstrom": 0.08, "dopants": {"Al": {"effective_coordination_number": 4.02, "oxygen_bond_angstrom": 1.782, "share_of_its_oxygens_on_Si": 0.21, "share_of_its_oxygens_on_Hf": 0.58}, "Zr": {"effective_coordination_number": 4.78, "oxygen_bond_angstrom": 2.063, "share_of_its_oxygens_on_Si": 0.33, "share_of_its_oxygens_on_Hf": 0.44}}, "Si_O_Si_bridges": 45, "oxygens_on_one_Si": 6, "O_O_bonds": 0}, "structure_from_the_learned_potentials": {"cell_angstrom": [10.5, 10.5, 29.0], "elements": "Si O Si O O O O O O Si O O Si O O O Si O O O Si O O O Si O O O O O Si O Si Si Si Si Si Si O O O O O Si Si O O O Si O O Si O Si Si O O Si O Si O O O O Si O O O O O Si O O O O Hf O O O O Hf O O Hf O Hf Hf O O O O O Hf O Hf O Hf O Hf Hf Hf O Hf O Hf O Hf O Hf O O Hf O O Hf O Hf O O O O O O Hf Hf Hf Hf O O O O Hf O O O O O O O O O Hf O O O O Zr O O O Al Zr Al O O Al O O O O Al Al Al O O", "tags": "110101100111101110000000111110101111000111001001001010011001101110010001122221121222121211112112111212122211222112112211121112211222222211112212111111111111111111111", "positions_angstrom": [[7.01, 5.004, 13.509], [8.187, 0.807, 12.676], [9.562, 9.841, 6.748], [0.098, 6.65, 12.058], [8.583, 8.67, 6.14], [10.261, 3.926, 12.379], [1.245, 1.688, 12.176], [3.155, 3.699, 8.304], [9.185, 4.072, 6.044], [3.341, 5.406, 11.729], [1.979, 0.03, 10.188], [9.96, 0.616, 10.629], [7.85, 8.376, 9.916], [2.905, 9.26, 8.036], [0.522, 9.32, 12.027], [5.721, 3.186, 10.348], [2.536, 9.101, 9.622], [1.441, 1.63, 7.739], [7.373, 2.01, 6.223], [2.531, 6.176, 7.754], [7.741, 3.559, 6.675], [5.068, 5.57, 8.033], [2.299, 7.861, 5.813], [6.284, 1.317, 8.495], [0.872, 0.299, 11.342], [1.212, 3.089, 10.041], [9.421, 8.079, 10.148], [4.454, 4.348, 12.256], [7.617, 8.182, 13.55], [8.574, 0.166, 7.765], [6.603, 7.558, 12.462], [7.752, 3.458, 8.33], [3.835, 8.48, 12.107], [6.881, 2.551, 9.381], [5.396, 3.102, 11.95], [8.42, 0.654, 11.076], [7.122, 0.737, 7.238], [2.515, 6.272, 6.136], [0.587, 4.054, 7.759], [3.206, 9.762, 12.87], [5.016, 1.672, 12.576], [3.505, 5.599, 10.14], [2.121, 0.061, 5.835], [1.067, 1.28, 6.17], [9.948, 5.444, 12.978], [4.037, 5.784, 5.659], [10.129, 0.573, 5.836], [1.447, 7.938, 10.023], [3.575, 5.255, 8.588], [0.416, 9.106, 7.26], [6.701, 3.445, 12.995], [7.108, 8.424, 6.839], [8.347, 5.461, 12.766], [5.492, 5.781, 6.473], [1.964, 9.177, 6.71], [7.6, 9.904, 10.432], [3.847, 8.715, 10.486], [1.657, 3.068, 8.476], [7.347, 8.009, 8.399], [1.07, 3.264, 11.658], [7.042, 7.405, 10.922], [6.373, 9.893, 6.68], [3.298, 6.916, 12.364], [2.068, 4.478, 12.08], [0.226, 7.968, 11.108], [0.985, 2.749, 5.461], [1.237, 5.369, 5.588], [7.927, 2.048, 10.467], [6.233, 7.219, 6.207], [6.572, 4.59, 6.147], [0.334, 4.105, 6.158], [5.369, 8.581, 12.589], [5.672, 0.162, 14.569], [2.404, 8.104, 21.718], [0.641, 3.17, 23.533], [4.153, 6.99, 22.005], [5.899, 5.583, 21.519], [0.673, 1.498, 19.734], [2.441, 1.45, 17.639], [7.658, 0.363, 23.47], [5.829, 0.029, 19.289], [4.149, 3.174, 23.532], [0.648, 0.361, 23.476], [4.147, 1.739, 22.007], [9.37, 3.756, 17.962], [0.653, 6.987, 22.012], [9.398, 5.206, 19.433], [7.645, 3.173, 23.529], [6.135, 6.466, 17.82], [0.711, 4.28, 19.642], [0.655, 9.45, 19.765], [2.485, 3.964, 17.863], [9.396, 4.323, 23.106], [7.669, 1.488, 19.782], [5.852, 5.277, 19.445], [2.392, 0.327, 21.522], [9.353, 0.019, 19.437], [0.632, 0.164, 15.515], [7.59, 2.693, 18.077], [2.395, 4.322, 23.107], [2.322, 0.091, 19.306], [5.897, 2.854, 21.712], [0.635, 7.938, 18.296], [4.146, 5.614, 23.473], [0.643, 1.736, 22.004], [4.16, 8.422, 23.533], [7.674, 7.946, 18.268], [0.681, 6.714, 19.882], [5.898, 4.324, 23.101], [7.653, 8.423, 23.531], [5.904, 8.107, 21.71], [4.019, 8.244, 17.217], [2.559, 6.898, 17.895], [9.396, 5.583, 21.526], [2.529, 5.453, 19.389], [6.002, 6.132, 12.957], [9.406, 9.575, 23.102], [9.407, 8.104, 21.718], [4.164, 4.108, 19.726], [4.066, 1.416, 19.822], [7.534, 9.446, 19.664], [0.658, 8.42, 23.539], [5.319, 7.528, 15.624], [4.16, 2.752, 18.247], [0.699, 2.869, 18.167], [7.649, 1.739, 22.0], [5.906, 9.572, 23.102], [7.729, 6.704, 19.858], [1.916, 9.395, 17.64], [5.901, 0.33, 21.519], [7.644, 5.615, 23.479], [7.653, 6.99, 22.006], [4.15, 0.363, 23.475], [2.394, 2.851, 21.721], [9.402, 0.33, 21.515], [2.39, 5.578, 21.523], [3.206, 8.977, 15.61], [5.83, 3.868, 17.787], [4.228, 6.619, 19.905], [4.087, 9.474, 18.974], [0.647, 5.612, 23.484], [2.405, 9.572, 23.107], [7.593, 4.162, 19.6], [9.395, 2.857, 21.713], [9.59, 6.414, 17.765], [5.828, 1.404, 17.866], [6.806, 9.049, 15.176], [9.38, 8.999, 18.036], [0.438, 2.493, 16.14], [8.269, 10.442, 15.308], [9.66, 6.698, 15.921], [7.162, 1.515, 14.187], [1.502, 9.2, 15.852], [10.121, 5.712, 14.562], [8.081, 2.346, 15.754], [1.842, 1.472, 15.835], [6.908, 4.962, 15.108], [3.184, 1.524, 14.817], [6.163, 9.151, 17.468], [9.306, 1.186, 17.787], [9.557, 1.145, 16.01], [6.439, 6.278, 16.101], [4.077, 0.572, 13.694], [7.947, 7.358, 16.109], [0.448, 7.855, 16.113]]}, "structure_after_r2SCAN": {"cell_angstrom": [10.5, 10.5, 29.0], "elements": "Si O Si O O O O O O Si O O Si O O O Si O O O Si O O O Si O O O O O Si O Si Si Si Si Si Si O O O O O Si Si O O O Si O O Si O Si Si O O Si O Si O O O O Si O O O O O Si O O O O Hf O O O O Hf O O Hf O Hf Hf O O O O O Hf O Hf O Hf O Hf Hf Hf O Hf O Hf O Hf O Hf O O Hf O O Hf O Hf O O O O O O Hf Hf Hf Hf O O O O Hf O O O O O O O O O Hf O O O O Zr O O O Al Zr Al O O Al O O O O Al Al Al O O", "tags": "110101100111101110000000111110101111000111001001001010011001101110010001122221121222121211112112111212122211222112112211121112211222222211112212111111111111111111111", "positions_angstrom": [[7.197, 4.822, 13.324], [8.508, 0.756, 12.577], [9.562, 9.841, 6.748], [0.224, 6.506, 11.872], [8.583, 8.67, 6.14], [10.298, 3.752, 12.209], [1.31, 1.548, 12.169], [3.155, 3.699, 8.304], [9.185, 4.072, 6.044], [3.409, 5.252, 11.751], [2.136, -0.057, 10.228], [10.1, 0.529, 10.465], [7.915, 8.297, 9.888], [2.905, 9.26, 8.036], [0.556, 9.211, 11.952], [5.8, 3.202, 10.304], [2.634, 9.022, 9.614], [1.441, 1.63, 7.739], [7.373, 2.01, 6.223], [2.531, 6.176, 7.754], [7.741, 3.559, 6.675], [5.068, 5.57, 8.033], [2.299, 7.861, 5.813], [6.284, 1.317, 8.495], [0.95, 0.187, 11.292], [1.293, 2.994, 10.037], [9.486, 7.985, 10.053], [4.514, 4.172, 12.263], [7.825, 8.024, 13.356], [8.574, 0.166, 7.765], [6.724, 7.388, 12.371], [7.752, 3.458, 8.33], [3.953, 8.305, 12.055], [6.929, 2.524, 9.367], [5.476, 2.954, 11.88], [8.572, 0.582, 10.966], [7.122, 0.737, 7.238], [2.515, 6.272, 6.136], [0.587, 4.054, 7.759], [3.356, 9.608, 12.802], [5.159, 1.456, 12.307], [3.518, 5.502, 10.162], [2.121, 0.061, 5.835], [1.067, 1.28, 6.17], [10.075, 5.289, 12.758], [4.037, 5.784, 5.659], [10.129, 0.573, 5.836], [1.517, 7.878, 9.939], [3.575, 5.255, 8.588], [0.416, 9.106, 7.26], [6.818, 3.264, 12.881], [7.108, 8.424, 6.839], [8.476, 5.336, 12.525], [5.492, 5.781, 6.473], [1.964, 9.177, 6.71], [7.702, 9.817, 10.439], [3.939, 8.533, 10.43], [1.657, 3.068, 8.476], [7.347, 8.009, 8.399], [1.166, 3.113, 11.641], [7.116, 7.261, 10.821], [6.373, 9.893, 6.68], [3.396, 6.766, 12.383], [2.128, 4.333, 12.131], [0.291, 7.873, 11.0], [0.985, 2.749, 5.461], [1.237, 5.369, 5.588], [8.002, 1.961, 10.397], [6.233, 7.219, 6.207], [6.572, 4.59, 6.147], [0.334, 4.105, 6.158], [5.493, 8.408, 12.507], [6.077, 0.008, 14.367], [2.933, 7.739, 21.427], [1.17, 2.806, 23.242], [4.682, 6.625, 21.713], [6.427, 5.219, 21.228], [1.183, 1.157, 19.483], [2.894, 1.128, 17.382], [8.186, -0.001, 23.178], [6.357, -0.277, 18.997], [4.678, 2.81, 23.24], [1.176, -0.003, 23.184], [4.675, 1.374, 21.715], [9.872, 3.465, 17.703], [1.182, 6.622, 21.72], [9.904, 4.896, 19.149], [8.174, 2.808, 23.238], [6.662, 6.192, 17.588], [1.218, 3.937, 19.372], [1.18, 9.103, 19.49], [2.976, 3.64, 17.576], [9.924, 3.958, 22.815], [8.178, 1.147, 19.483], [6.345, 4.946, 19.159], [2.92, -0.038, 21.23], [9.882, -0.302, 19.156], [1.12, -0.112, 15.26], [8.087, 2.407, 17.812], [2.924, 3.957, 22.815], [2.832, -0.236, 19.035], [6.426, 2.49, 21.42], [1.146, 7.62, 18.017], [4.674, 5.249, 23.181], [1.172, 1.372, 21.713], [4.688, 8.057, 23.242], [8.194, 7.652, 18.036], [1.192, 6.367, 19.584], [6.427, 3.959, 22.809], [8.181, 8.058, 23.24], [6.432, 7.742, 21.418], [4.465, 7.961, 16.977], [3.052, 6.57, 17.602], [9.925, 5.218, 21.234], [3.026, 5.106, 19.092], [6.144, 5.953, 12.874], [9.935, 9.21, 22.811], [9.935, 7.74, 21.426], [4.661, 3.766, 19.436], [4.59, 1.087, 19.523], [8.059, 9.124, 19.418], [1.186, 8.055, 23.247], [5.77, 7.307, 15.43], [4.654, 2.431, 17.949], [1.174, 2.539, 17.914], [8.177, 1.374, 21.709], [6.434, 9.207, 22.81], [8.28, 6.374, 19.589], [2.43, 9.067, 17.365], [6.429, -0.035, 21.228], [8.173, 5.251, 23.187], [8.182, 6.625, 21.714], [4.678, -0.001, 23.183], [2.923, 2.486, 21.43], [9.93, -0.035, 21.223], [2.918, 5.214, 21.232], [3.72, 8.772, 15.357], [6.317, 3.564, 17.512], [4.734, 6.278, 19.605], [4.594, 9.157, 18.717], [1.176, 5.247, 23.192], [2.933, 9.208, 22.815], [8.092, 3.845, 19.328], [9.924, 2.492, 21.421], [10.064, 6.139, 17.484], [6.341, 1.098, 17.561], [7.214, 8.911, 15.045], [9.896, 8.703, 17.759], [0.903, 2.235, 15.859], [8.699, 10.269, 15.11], [10.091, 6.496, 15.68], [7.524, 1.415, 14.104], [2.004, 8.922, 15.562], [10.348, 5.483, 14.323], [8.553, 2.154, 15.621], [2.3, 1.215, 15.59], [7.274, 4.726, 14.915], [3.686, 1.383, 14.661], [6.684, 8.9, 17.243], [9.887, 0.907, 17.536], [10.054, 0.896, 15.755], [6.912, 6.087, 15.871], [4.436, 0.338, 13.519], [8.407, 7.169, 15.86], [0.953, 7.569, 15.818]]}, "run_times": ["melt and quench of 2 cells with the learned potential PET-MAD, 64 runs (165 atoms): 2,112 to 6,407 s each on 4 vCPUs (AMD EPYC, Intel Xeon).", "r²SCAN relaxation, 128 runs (165 atoms): 99 to 1,020 s each on 16 vCPUs (AMD EPYC, Intel Xeon).", "HSE06 single point, 3 runs (165 atoms): 383 to 416 s each on 16 vCPUs (AMD EPYC)."]}